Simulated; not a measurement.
{"reaction": "SiCl(NMe2)3 → Si(NMe2)3 + Cl", "what": "Loss of Cl from chlorotris(dimethylamino)silane as a radical, in the gas", "ligands": {"NMe2": "dimethylamido"}, "about": "Each species is calculated as one uncharged molecule in vacuum, in its lowest form found, whatever its form in a real solid, liquid or vapour. Molecules are chosen to fill series, and some have never been made.", "series": ["Loss of Cl from MCl(NMe2)3 as a radical, in the gas", "Loss of X from Si(NMe2)3X as a radical, in the gas", "Loss of Cl from SiClZ3 as a radical, in the gas", "Loss of Cl from SiClₙ(NMe2)₄₋ₙ as a radical, in the gas"], "method": {"program": "The DFT code, in Gaussian basis sets, with all electrons and scalar relativity (X2C).", "structures": "Shapes, conformers and spins were searched with the learned potential OrbMol-v2. The lowest few of each spin were then relaxed in PBE0-D3(BJ), which also gave the harmonic vibrations. That used x2c-TZVPPall on C and H, and the energies' basis on other atoms.", "energies": "Single points on those structures, each with a search for lower electronic states, in x2c-TZVPPall (quadruple zeta from K on) with added diffuse functions, and with no counterpoise correction. Open shells are unrestricted, and so is a singlet where that lowers it. Each species has the spin that is lowest in ωB97M-V, which is the main method. ωB97M(2) is a double hybrid.", "CCSD(T)": "On restricted Hartree–Fock orbitals, in x2c-TZVPPall, plus MP2's change on going to x2c-QZVPPall with added diffuse functions. Hf to Hg instead have cc-pwCVTZ-PP and cc-pwCVQZ-PP, with core potentials. The valence is correlated, with any shells just under it, and the rest is frozen. It isn't extrapolated to a complete basis.", "thermal_terms": "An ideal gas at 1 bar, of rigid rotors with PBE0-D3(BJ)'s unscaled harmonic vibrations. The entropy of modes under about 100 cm⁻¹ is damped by Grimme's formula. Only one conformer counts, so entropies and free energies of floppy molecules are rough. All the methods share these terms, and the spin–orbit shift.", "charges_and_bond_orders": "Intrinsic charges and spin populations come from the DFT code's own form of intrinsic atomic orbitals, and bond orders are Wiberg–Mayer indices in similar orbitals.", "spin_orbit_coupling": "Only degenerate radicals' first-order lowering is counted, from their PBE0 orbitals, or for a free atom from the DFT code's built-in PBE atom."}, "check_against_measurements": "On 36 measured main-group bond enthalpies (nearly all to H, halogens or alkyls, and none of them to Ga or In), ωB97M-V is off by a mean of 10 kJ/mol (3.1%), and passes the marks that were set beforehand. Its changes between like molecules are 18% off, and 40 of the 40 clear ones have the right sign. The other methods' mean errors are PBE0-D3(BJ) 4.7% on 39, r²SCAN-D4 5.4% on 39, ωB97M(2) 3.3%, CCSD(T) 3.3% on 38. Cases that the two ωB97M functionals were probably fitted to don't count for those.", "check_of_the_search": "Of 139 random reactions that were searched again, with 2.5 times the effort and other random starts, 0 of 263 species and 2 of 32 saddles came out over 4 kJ/mol lower. The largest fall in a barrier was 41 kJ/mol (13%). The reaction enthalpies moved by a mean of 0.1 kJ/mol (0.04%). That leaves out 1 whose repeat hadn't ended.", "products_less_reactants": {"enthalpy_at_298_K_kJ_per_mol": {"ωB97M-V": 508.2, "PBE0-D3(BJ)": 485.8, "r²SCAN-D4": 481.4, "ωB97M(2)": 499.9, "CCSD(T)": 492.7}, "agreement": "The 5 values agree on its sign. They span 27 kJ/mol, or 5% of ωB97M-V's.", "its_parts_kJ_per_mol": {"ωB97M-V electronic energy": 517.5, "spin–orbit shift": -3.7, "PBE0-D3(BJ) zero-point energy": -8.7, "heating to 298 K": 3.0}, "PBE0-D3(BJ)_entropy_at_298_K_J_per_mol_K": 142, "ωB97M-V_Gibbs_energy_at_1_bar_kJ_per_mol": {"298 K": 466, "500 K": 437, "700 K": 408}, "D3(BJ)_dispersion's_part_of_PBE0's_value_kJ_per_mol": 13.0}, "the_broken_bond_in_PBE0-D3(BJ)": {"ligand": "Cl", "distances_Å": {"Si–Cl": 2.093}, "bond_order": 0.78, "relaxed_force_constant_N_per_m": 212, "ligand's_intrinsic_charge_e": -0.39, "ligand's_Bader_charge_e": -0.8, "electronic_energy_to_part_the_unrelaxed_fragments_kJ_per_mol": 499, "their_relaxation_afterwards_kJ_per_mol": {"the rest": -5, "the ligand": 0}}, "ceilings_on_the_rate": {"method": "A rough ceiling, as no path was searched: the equilibrium constant, times the rate at which the two products would rejoin if every collision of hard spheres 5 Å across did so, and at most kT/h. A barrier to rejoining, a change of spin or the need to line up makes the real rate lower, perhaps by powers of ten. It's the forward rate alone, in the high-pressure limit, so a small molecule at a reactor's pressure can be far slower, and a surface far faster. The rates aren't checked against measurements, and an error of 10 kJ/mol changes one 8-fold at 300 °C. The methods share their entropies, whose error can be tenfold too, and isn't in the spread.", "200 °C": {"log10_of_the_rate_per_s": {"ωB97M-V": -38.8, "PBE0-D3(BJ)": -36.3, "r²SCAN-D4": -35.8, "ωB97M(2)": -37.9, "CCSD(T)": -37.1}, "spread_across_methods_in_powers_of_ten": 3.0, "in_ωB97M-V": {"set_by": "the products' parting", "ΔH_kJ_per_mol": 509, "log10_of_the_prefactor_of_exp(−ΔH/RT)_per_s": 17.3}}, "300 °C": {"log10_of_the_rate_per_s": {"ωB97M-V": -29.0, "PBE0-D3(BJ)": -27.0, "r²SCAN-D4": -26.6, "ωB97M(2)": -28.3, "CCSD(T)": -27.6}, "spread_across_methods_in_powers_of_ten": 2.4, "in_ωB97M-V": {"set_by": "the products' parting", "ΔH_kJ_per_mol": 509, "log10_of_the_prefactor_of_exp(−ΔH/RT)_per_s": 17.3}}, "400 °C": {"log10_of_the_rate_per_s": {"ωB97M-V": -22.2, "PBE0-D3(BJ)": -20.4, "r²SCAN-D4": -20.1, "ωB97M(2)": -21.5, "CCSD(T)": -21.0}, "spread_across_methods_in_powers_of_ten": 2.1, "in_ωB97M-V": {"set_by": "the products' parting", "ΔH_kJ_per_mol": 509, "log10_of_the_prefactor_of_exp(−ΔH/RT)_per_s": 17.3}}}, "species": [{"species": "SiCl(NMe2)3", "name": "chlorotris(dimethylamino)silane", "formula": "C6H18ClN3Si", "spin": "singlet", "starts_relaxed": {"by the learned potential": 32, "by DFT, until clearly higher": 2}, "in_PBE0-D3(BJ)": {"bonds_to_the_centre": [{"ligand": "Cl", "count": 1, "distances_Å": {"Si–Cl": 2.093}, "bond_order": 0.78, "relaxed_force_constant_N_per_m": 212, "ligand's_intrinsic_charge_e": -0.39}, {"ligand": "NMe2", "count": 3, "distances_Å": {"Si–N": 1.7}, "bond_order": 0.85, "relaxed_force_constant_N_per_m": 455, "ligand's_intrinsic_charge_e": -0.34}], "angles_degrees": {"Cl–Si–N": [106, 107, 109], "N–Si–N": [109, 112, 113]}, "centre's_charge_e": {"intrinsic": 1.41, "Bader": 3.11}, "dipole_moment_D": 2.27, "highest_filled_level_eV": -6.39, "orbital_gap_eV": 6.09, "zero_point_energy_kJ_per_mol": 658.8, "entropy_at_298_K_J_per_mol_K": 533, "strongest_harmonic_infrared_bands_[cm⁻¹,km/mol]": [[1031, 397], [1342, 195], [2986, 350], [2993, 199], [3027, 248]], "atoms_Å": "Si 0.000 0.000 0.000; Cl -1.889 0.521 -0.736; C 0.474 -1.970 1.906; N -0.122 -1.562 0.661; C -0.771 -2.634 -0.053; H -0.280 -2.369 2.597; H 0.966 -1.125 2.385; H 1.224 -2.757 1.751; H -0.061 -3.431 -0.310; H -1.572 -3.082 0.549; H -1.216 -2.267 -0.977; C 1.447 2.104 1.078; N 0.429 1.097 1.230; C -0.453 1.325 2.349; H 1.018 3.104 0.926; H 2.084 2.150 1.969; H 2.082 1.873 0.223; H -1.204 0.537 2.412; H -0.982 2.283 2.262; H 0.106 1.335 3.293; C 2.179 -0.838 -1.450; N 1.054 0.055 -1.336; C 1.028 1.086 -2.344; H 2.197 -1.318 -2.437; H 3.136 -0.313 -1.321; H 2.120 -1.622 -0.695; H 1.912 1.736 -2.286; H 1.006 0.647 -3.349; H 0.141 1.708 -2.233"}}, {"species": "Si(NMe2)3", "name": "tris(dimethylamido)silicon", "formula": "C6H18N3Si", "spin": "doublet", "⟨S²⟩_in_ωB97M-V": 0.752, "starts_relaxed": {"by the learned potential": 32, "by DFT, until clearly higher": 1}, "in_PBE0-D3(BJ)": {"bonds_to_the_centre": [{"ligand": "NMe2", "count": 3, "distances_Å": {"Si–N": 1.728}, "bond_order": 0.89, "relaxed_force_constant_N_per_m": 370, "ligand's_intrinsic_charge_e": -0.33}], "angles_degrees": {"N–Si–N": [108, 110]}, "centre's_charge_e": {"intrinsic": 1.02, "Bader": 2.32}, "centre's_intrinsic_spin_population": 0.68, "dipole_moment_D": 0.96, "highest_filled_level_eV": -4.45, "orbital_gap_eV": 3.3, "zero_point_energy_kJ_per_mol": 650.1, "entropy_at_298_K_J_per_mol_K": 510, "strongest_harmonic_infrared_bands_[cm⁻¹,km/mol]": [[1016, 439], [1243, 182], [1325, 171], [2982, 630], [3016, 274]], "atoms_Å": "Si 0.000 0.000 0.000; C -2.294 -1.256 -1.024; N -1.234 -1.208 -0.052; C -1.082 -2.426 0.703; H -3.261 -1.434 -0.537; H -2.355 -0.309 -1.560; H -2.146 -2.060 -1.758; H -0.238 -2.343 1.391; H -0.901 -3.293 0.054; H -1.980 -2.638 1.297; C 0.064 0.941 -2.590; N -0.280 1.191 -1.214; C -0.769 2.521 -0.964; H -0.813 1.019 -3.247; H 0.477 -0.064 -2.700; H 0.816 1.653 -2.955; H -0.973 2.652 0.098; H -1.700 2.715 -1.516; H -0.042 3.284 -1.272; C 1.098 1.516 2.009; N -0.021 0.727 1.562; C -1.047 0.552 2.556; H 1.855 1.578 1.225; H 1.572 1.080 2.899; H 0.791 2.539 2.265; H -0.662 0.051 3.454; H -1.862 -0.047 2.151; H -1.459 1.520 2.874"}}, {"species": "Cl", "name": "chlorine atom", "formula": "Cl", "smiles": "[Cl]", "spin": "doublet", "⟨S²⟩_in_ωB97M-V": 0.752}], "run_times": ["search over shapes, conformers and spins, with the learned potential OrbMol-v2, 2 runs (28 to 29 atoms): 108 to 189 s each on 4 vCPUs (AMD EPYC).", "PBE0-D3(BJ) relaxations and vibrations, in the DFT code, 2 runs (28 to 29 atoms): 95 to 340 s each on 16 vCPUs (AMD EPYC).", "single points in four functionals, with PBE0's charges and bond orders, in the DFT code, 2 runs (28 to 29 atoms): 55 to 150 s each on 16 vCPUs (AMD EPYC).", "PBE0-D3(BJ) relaxations and vibrations, in the DFT code (1 atoms): 5 s on 4 vCPUs (Intel Xeon).", "single points in four functionals, with PBE0's charges and bond orders, in the DFT code (1 atoms): 7 s on 4 vCPUs (Intel Xeon).", "CCSD(T) in a triple-zeta basis, and MP2 in a quadruple-zeta one, in the DFT code, 2 runs (28 to 29 atoms): 39 to 60 s each on one H200.", "CCSD(T) in a triple-zeta basis, and MP2 in a quadruple-zeta one, in the DFT code (1 atoms): 4 s on 4 vCPUs (AMD EPYC).", "PBE0-D3(BJ) single points of the two unrelaxed fragments, in the DFT code (28 atoms): 12 s on 8 vCPUs (AMD EPYC)."]}